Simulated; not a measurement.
{"series": "Ions by the loss of OtBu from As(OtBu)X2, in the gas", "what_changes": "the ligand X", "about": "These values are gathered from the members' own records, and the series may have further members that aren't given here. A pair of members is compared in the methods that have both. The methods disagree on it if two put it in opposite orders, each by more than any stated margin, and it's otherwise too close to tell if one is within that margin. Signs are counted likewise. A percentage is null where the mean size is within the margin. Agreement between methods doesn't show that they're right.", "quantities": [{"quantity": "the threshold at 0 K of dissociative attachment, with the electron on what is lost, in eV", "methods_and_checks": ["A threshold is the least energy that an electron has to bring for the parts at rest, with no barrier or resonance calculated, and a negative one means that the step gives out energy. Single points in PySCF, in a triple-zeta basis with diffuse functions (quadruple zeta for CCSD(T)), on ωB97X-D3(BJ) structures, with a shared spin–orbit shift and, unless the value is vertical, zero-point energy. A member may never have been made. Each ion has the lowest form that any start reached. Other isomers weren't searched for, and may lie lower. Thresholds of attachment aren't checked against measurements."], "members": [{"member": "e⁻ + AsH2(OtBu) → AsH2 + OtBu⁻ (X = H)", "ωB97M-V": 1.0, "PBE0-D3(BJ)": 1.0, "r²SCAN-D4": 0.87, "B2GP-PLYP-D3(BJ)": 1.02, "CCSD(T)": 0.98}, {"member": "e⁻ + AsMe2(OtBu) → AsMe2 + OtBu⁻ (X = Me)", "ωB97M-V": 1.33, "PBE0-D3(BJ)": 1.31, "r²SCAN-D4": 1.2, "B2GP-PLYP-D3(BJ)": 1.35, "CCSD(T)": 1.35}, {"member": "e⁻ + AsCl2(OtBu) → AsCl2 + OtBu⁻ (X = Cl)", "ωB97M-V": 1.33, "PBE0-D3(BJ)": 1.32, "r²SCAN-D4": 1.23, "B2GP-PLYP-D3(BJ)": 1.39, "CCSD(T)": 1.36}], "agreement": {"margin": 0.05, "all methods": {"on_each_member's_sign": {"agree": 3, "disagree": 0}, "on_each_pair's_order": {"agree": 2, "disagree": 0, "too_close_to_tell": 1}}, "PBE0-D3(BJ) against ωB97M-V": {"on_each_member's_sign": {"agree": 3, "disagree": 0}, "on_each_pair's_order": {"agree": 2, "disagree": 0, "too_close_to_tell": 1}, "mean_difference": -0.01, "mean_absolute_difference_as_percent_of_the_mean_size": 0.8, "mean_absolute_difference_in_changes_between_members_as_percent_of_their_mean_size": 6.1}, "r²SCAN-D4 against ωB97M-V": {"on_each_member's_sign": {"agree": 3, "disagree": 0}, "on_each_pair's_order": {"agree": 2, "disagree": 0, "too_close_to_tell": 1}, "mean_difference": -0.12, "mean_absolute_difference_as_percent_of_the_mean_size": 9.8, "mean_absolute_difference_in_changes_between_members_as_percent_of_their_mean_size": 9.1}, "B2GP-PLYP-D3(BJ) against ωB97M-V": {"on_each_member's_sign": {"agree": 3, "disagree": 0}, "on_each_pair's_order": {"agree": 2, "disagree": 0, "too_close_to_tell": 1}, "mean_difference": 0.0333, "mean_absolute_difference_as_percent_of_the_mean_size": 2.7, "mean_absolute_difference_in_changes_between_members_as_percent_of_their_mean_size": 12.1}, "CCSD(T) against ωB97M-V": {"on_each_member's_sign": {"agree": 3, "disagree": 0}, "on_each_pair's_order": {"agree": 2, "disagree": 0, "too_close_to_tell": 1}, "mean_difference": 0.01, "mean_absolute_difference_as_percent_of_the_mean_size": 1.9, "mean_absolute_difference_in_changes_between_members_as_percent_of_their_mean_size": 15.2}}}, {"quantity": "the threshold at 0 K of dissociative ionisation, in eV", "methods_and_checks": ["A threshold is the least energy that an electron has to bring for the parts at rest, with no barrier or resonance calculated, and a negative one means that the step gives out energy. Single points in PySCF, in a triple-zeta basis with diffuse functions (quadruple zeta for CCSD(T)), on ωB97X-D3(BJ) structures, with a shared spin–orbit shift and, unless the value is vertical, zero-point energy. A member may never have been made. Each ion has the lowest form that any start reached. Other isomers weren't searched for, and may lie lower. The check that follows covers only the members that are marked as within it. On 16 measured thresholds of dissociative ionisation (of halomethanes, three hydrides and three carbonyls), ωB97M-V is off by a mean of 0.25 eV (2.1%), which passes the limit of 3% that was set beforehand, as do its trends."], "members": [{"member": "e⁻ + AsH2(OtBu) → AsH2⁺ + OtBu + 2 e⁻ (X = H)", "ωB97M-V": 12.08, "PBE0-D3(BJ)": 12.16, "r²SCAN-D4": 12.25, "B2GP-PLYP-D3(BJ)": 12.2, "CCSD(T)": 12.21}, {"member": "e⁻ + AsMe2(OtBu) → AsMe2⁺ + OtBu + 2 e⁻ (X = Me)", "ωB97M-V": 10.88, "PBE0-D3(BJ)": 10.83, "r²SCAN-D4": 10.87, "B2GP-PLYP-D3(BJ)": 11.01, "CCSD(T)": 11.1}, {"member": "e⁻ + AsCl2(OtBu) → AsCl2⁺ + OtBu + 2 e⁻ (X = Cl)", "ωB97M-V": 11.72, "PBE0-D3(BJ)": 11.65, "r²SCAN-D4": 11.6, "B2GP-PLYP-D3(BJ)": 11.82, "CCSD(T)": 11.86}], "agreement": {"margin": 0.05, "all methods": {"on_each_member's_sign": {"agree": 3, "disagree": 0}, "on_each_pair's_order": {"agree": 3, "disagree": 0}}, "PBE0-D3(BJ) against ωB97M-V": {"on_each_member's_sign": {"agree": 3, "disagree": 0}, "on_each_pair's_order": {"agree": 3, "disagree": 0}, "mean_difference": -0.0133, "mean_absolute_difference_as_percent_of_the_mean_size": 0.6, "mean_absolute_difference_in_changes_between_members_as_percent_of_their_mean_size": 12.5}, "r²SCAN-D4 against ωB97M-V": {"on_each_member's_sign": {"agree": 3, "disagree": 0}, "on_each_pair's_order": {"agree": 3, "disagree": 0}, "mean_difference": 0.0133, "mean_absolute_difference_as_percent_of_the_mean_size": 0.9, "mean_absolute_difference_in_changes_between_members_as_percent_of_their_mean_size": 24.2}, "B2GP-PLYP-D3(BJ) against ωB97M-V": {"on_each_member's_sign": {"agree": 3, "disagree": 0}, "on_each_pair's_order": {"agree": 3, "disagree": 0}, "mean_difference": 0.117, "mean_absolute_difference_as_percent_of_the_mean_size": 1.0, "mean_absolute_difference_in_changes_between_members_as_percent_of_their_mean_size": 2.5}, "CCSD(T) against ωB97M-V": {"on_each_member's_sign": {"agree": 3, "disagree": 0}, "on_each_pair's_order": {"agree": 3, "disagree": 0}, "mean_difference": 0.163, "mean_absolute_difference_as_percent_of_the_mean_size": 1.4, "mean_absolute_difference_in_changes_between_members_as_percent_of_their_mean_size": 7.5}}}, {"quantity": "the threshold at 0 K of dissociative attachment, with the electron on what remains, in eV", "methods_and_checks": ["A threshold is the least energy that an electron has to bring for the parts at rest, with no barrier or resonance calculated, and a negative one means that the step gives out energy. Single points in PySCF, in a triple-zeta basis with diffuse functions (quadruple zeta for CCSD(T)), on ωB97X-D3(BJ) structures, with a shared spin–orbit shift and, unless the value is vertical, zero-point energy. A member may never have been made. Each ion has the lowest form that any start reached. Other isomers weren't searched for, and may lie lower. Thresholds of attachment aren't checked against measurements."], "members": [{"member": "e⁻ + AsH2(OtBu) → AsH2⁻ + OtBu (X = H)", "ωB97M-V": 1.58, "PBE0-D3(BJ)": 1.5, "r²SCAN-D4": 1.42, "B2GP-PLYP-D3(BJ)": 1.72, "CCSD(T)": 1.65}, {"member": "e⁻ + AsMe2(OtBu) → AsMe2⁻ + OtBu (X = Me)", "ωB97M-V": 2.47, "PBE0-D3(BJ)": 2.4, "r²SCAN-D4": 2.35, "B2GP-PLYP-D3(BJ)": 2.58, "CCSD(T)": 2.53}, {"member": "e⁻ + AsCl2(OtBu) → AsCl2⁻ + OtBu (X = Cl)", "note": "The methods disagree on the spin of AsCl2⁻: the triplet is lower in r²SCAN-D4, by up to 0.04 eV. The relaxed AsCl2⁻ is taken as the singlet in every method.", "ωB97M-V": 1.35, "PBE0-D3(BJ)": 1.32, "r²SCAN-D4": 1.33, "B2GP-PLYP-D3(BJ)": 1.51, "CCSD(T)": 1.46}], "agreement": {"margin": 0.05, "all methods": {"on_each_member's_sign": {"agree": 3, "disagree": 0}, "on_each_pair's_order": {"agree": 3, "disagree": 0}}, "PBE0-D3(BJ) against ωB97M-V": {"on_each_member's_sign": {"agree": 3, "disagree": 0}, "on_each_pair's_order": {"agree": 3, "disagree": 0}, "mean_difference": -0.06, "mean_absolute_difference_as_percent_of_the_mean_size": 3.3, "mean_absolute_difference_in_changes_between_members_as_percent_of_their_mean_size": 4.5}, "r²SCAN-D4 against ωB97M-V": {"on_each_member's_sign": {"agree": 3, "disagree": 0}, "on_each_pair's_order": {"agree": 3, "disagree": 0}, "mean_difference": -0.1, "mean_absolute_difference_as_percent_of_the_mean_size": 5.6, "mean_absolute_difference_in_changes_between_members_as_percent_of_their_mean_size": 12.5}, "B2GP-PLYP-D3(BJ) against ωB97M-V": {"on_each_member's_sign": {"agree": 3, "disagree": 0}, "on_each_pair's_order": {"agree": 3, "disagree": 0}, "mean_difference": 0.137, "mean_absolute_difference_as_percent_of_the_mean_size": 7.6, "mean_absolute_difference_in_changes_between_members_as_percent_of_their_mean_size": 4.5}, "CCSD(T) against ωB97M-V": {"on_each_member's_sign": {"agree": 3, "disagree": 0}, "on_each_pair's_order": {"agree": 3, "disagree": 0}, "mean_difference": 0.08, "mean_absolute_difference_as_percent_of_the_mean_size": 4.4, "mean_absolute_difference_in_changes_between_members_as_percent_of_their_mean_size": 4.5}}}]}